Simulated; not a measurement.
{"material": "amorphous Si₃N₄", "defect": "Nb in place of Si", "method": "These results are calculated by density functional theory, in the hybrid HSE06 unless a key names another functional. The film is modelled by 6 periodic cells, with no surface, which were chosen from 32 for a low energy, a wide gap and few dangling bonds. First learned NEP potentials quenched them from the melt at about 20 K/ps and a chosen density, with springs against gas molecules, and the learned PET-MAD-S 1.6 annealed those. r²SCAN then aged each by keeping whichever of over 100 local disturbances lowered it, and r²SCAN+rVV10 relaxed it to zero stress. Plain r²SCAN then relaxed its atoms once more. Each site is a random Si atom of a cell. The film only relaxes about the defect, and isn't melted or annealed with it, so an impurity that was there during growth may be bonded otherwise. Our plane-wave PAW DFT code relaxed each charge at fixed volume and spin, first in r²SCAN (500 eV) from distorted starts and from the neighbouring charges' structures, and then in HSE06 (450 eV) from the best of those, at Γ. Spin–orbit coupling and zero-point motion are left out. Charged cells have Kumagai and Oba's correction, and vertical levels that of Gake et al., both in our own code, with the film's dielectric constants from perturbation theory in r²SCAN, at Γ in one to three of its cells.", "known_error": "In our tests, mostly on vacancies, H and main-group guests in oxides and nitrides, a site's thermodynamic level in HSE06 moved by 0.05 eV in VASP at the same structures (root mean square), by 0.2 in a cell four times as large, and by 0.2 with 60% more starts, which moved a mean of six sites by 0.1. Most hardly moved, and a few by 1 eV or more. Those starts moved HSE06's vertical levels by 0.4 eV, and formation energies in both HSE06 and r²SCAN by 0.2, apart from two sites in Si₃N₄. Where we compared them, HSE06's gaps of such cells lay from about 1.5 eV under measured ones (SiO₂ and AlN) to about 1 over (Nb₂O₅), so whether a level near an edge is in a real film's gap isn't settled.", "check_against_measurements": "We found no measured level of an identified defect in an amorphous nitride. In HSE06, eleven vertical levels in amorphous oxides were 0.9 eV from measured absorption, photoemission and detrapping energies (root mean square), which misses our bar of 0.6, though an absorption also has the attraction that these leave out. The error in a change was 1.2 eV, against 2.1 for predicting none. HSE06's thermodynamic levels in two silicate glasses failed against redox potentials in melts: under 80% of pairs were in order, and changes were worse than predicting none. A melt compensates each charge and these cells don't, and the errors follow the defect's charge, by about 1 eV for each unit.", "definitions": "A level is the Fermi level at which two relaxed charges are equal in energy, whatever barrier lies between them. A vertical level keeps the atoms of its first charge, and has no attraction between electron and hole. Each method's edges are its own highest filled and lowest empty levels of the same cell with nothing added. They can be tail states, and they and the film's own traps can lie on the miscoordinated atoms that a fast quench leaves. U is the level at which a charge gains an electron less that at which it loses one. It is given only at sites where every carrier is on or beside the defect, and the spin on the Nb changes in both steps with no bond between anions made or broken, so its mean needn't be the difference of the mean levels. A carrier counts as spread if under about half of it lies in a sphere of 15 atoms' volume. So small a cell can't hold a shallow, hydrogen-like state. A state with no unpaired electron is spin-restricted. Each method has its own state of each charge, which is the lowest that it found, except that one with a spread carrier has to be 0.7 eV lower to count, and one with a carrier trapped elsewhere 0.5 eV. Charges that weren't tried can be lower, as the film itself can trap further carriers. A bond is any contact within 0.45 Å of the covalent radii's sum that no third atom bridges at over 80°. Formation energies have the Fermi level at the method's own valence edge, and exchange atoms with bcc Nb and Si. They leave out what the glass itself gained, where undoing the defect shows a gain. If the Nb held all the change, its formal valence would be the charge plus 4. An atom's spin or share is that in its Voronoi cell.", "charges_tried": ["+1", "0", "−1"], "site": "2 of 6", "place_angstrom": [0.13, 4.29, 4.31], "bonds_of_the_Si_that_was_there_in_r2scan": "N at 1.74, N at 1.74, N at 1.80, N at 1.83 Å", "the_host_cells_atoms_by_number_of_bonds_in_r2scan": {"N": {"2": 1, "3": 60, "4": 3}, "Si": {"4": 46, "5": 2}}, "structure_before_relaxing_made_from_the_r2scan_host": {"lattice_angstrom": [[10.619, -0.158, -0.106], [-0.158, 10.69, -0.141], [-0.106, -0.141, 10.479]], "positions_angstrom": {"N1": [0.55, 4.46, 7.62], "N2": [4.6, 6.64, 1.6], "N3": [0.06, 0.04, 9.48], "N4": [8.17, 7.61, 5.54], "N5": [5.01, 1.41, 7.91], "N6": [9.99, 6.92, 7.73], "N7": [3.79, 0.19, 2.84], "N8": [1.54, 6.43, 2.78], "N9": [5.34, 2.45, 2.53], "N10": [9.63, 4.79, 9.61], "N11": [8.57, 9.39, 0.23], "N12": [2.85, 2.61, 3.83], "N13": [8.96, 4.4, 1.33], "N14": [6.06, 8.9, 1.23], "N15": [9.39, 5.34, 3.94], "N16": [0.97, 1.73, 7.36], "N17": [8.9, 1.53, 7.37], "N18": [7.3, 2.91, 9.3], "N19": [1.65, 4.62, 5.12], "N20": [2.07, 8.1, 8.61], "N21": [0.48, 9.07, 1.73], "N22": [0.34, 3.34, 2.8], "N23": [2.88, 5.61, 7.9], "N24": [4.03, 3.67, 6.18], "N25": [1.42, 6.94, 6.08], "N26": [4.28, 9.87, 5.14], "N27": [3.47, 9.45, 0.34], "N28": [5.15, 1.53, 4.97], "N29": [1.36, 10.52, 4.1], "N30": [-0.05, 8.21, 4.43], "N31": [8.09, 2.64, 3.16], "N32": [10.11, 2.69, 4.92], "N33": [9.4, 1.93, 0.3], "N34": [3.03, 3.09, 8.62], "N35": [6.72, 2.96, 6.47], "N36": [8.3, 8.12, 2.8], "N37": [1.63, 1.11, 1.49], "N38": [6.93, 7.29, 7.66], "N39": [3.98, 5.3, 3.74], "N40": [2.85, 8.22, 4.15], "N41": [4.43, 7.19, 9.51], "N42": [4.89, 9.41, 8.45], "N43": [5.58, 4.73, 8.1], "N44": [5.77, 7.71, 4.06], "N45": [2.2, 6.57, 0.4], "N46": [4.1, 1.62, 0.25], "N47": [9.72, 0.06, 5.54], "N48": [6.36, 5.55, 5.37], "N49": [7.35, 0.08, 9.34], "N50": [6.81, -0.2, 6.52], "N51": [6.74, 5.3, 2.7], "N52": [0.83, 9.57, 6.78], "N53": [9.88, 0.44, 2.74], "N54": [7.0, 0.95, 1.13], "N55": [2.98, 3.95, 1.55], "N56": [4.83, 7.48, 6.45], "N57": [7.17, 5.92, -0.07], "N58": [9.87, 6.99, 0.83], "N59": [8.34, 4.55, 7.32], "N60": [5.41, 4.22, 0.36], "N61": [8.78, 9.35, 7.65], "N62": [2.68, 0.18, 8.81], "N63": [6.59, 10.54, 3.47], "N64": [0.72, 2.88, 10.04], "Si65": [0.19, 9.79, 5.16], "Si66": [4.62, 8.1, 0.63], "Si67": [0.58, 10.62, 2.52], "Si68": [3.36, 0.32, 1.18], "Si69": [1.91, 2.86, 2.38], "Si70": [5.16, 2.37, 6.41], "Si71": [6.01, 0.01, 8.06], "Si72": [3.22, 4.07, 4.69], "Si73": [8.54, 7.73, 7.23], "Si74": [5.89, 0.03, 5.09], "Si75": [6.84, 1.52, 2.72], "Si76": [4.31, 8.19, 5.04], "Si77": [7.69, 1.59, 10.31], "Si78": [8.51, -0.06, 6.72], "Si79": [5.98, 5.63, 1.19], "Si80": [5.6, 5.83, 3.87], "Si81": [3.21, 9.35, 9.07], "Si82": [1.45, 7.29, 4.33], "Si83": [6.7, 8.83, 2.92], "Si84": [3.69, 1.57, 9.02], "Si85": [9.71, 1.98, 3.33], "Si86": [8.93, 9.93, 9.21], "Si87": [9.95, 3.58, 0.15], "Si88": [8.23, 4.39, 2.87], "Si89": [1.65, 5.39, 6.66], "Si90": [4.47, 3.08, 1.15], "Si91": [3.94, 4.32, 7.79], "Si92": [1.3, 3.11, 8.44], "Si93": [10.22, 1.64, 6.21], "Si94": [6.99, 10.07, 0.37], "Si95": [4.25, 1.71, 3.57], "Si96": [9.39, 8.5, 1.46], "Si97": [3.05, 5.73, 2.02], "Si98": [9.09, 7.19, 4.14], "Si99": [6.51, 7.19, 5.89], "Si100": [0.37, 1.46, 0.15], "Si101": [1.14, 0.17, 8.07], "Si102": [8.85, 5.76, 0.32], "Si103": [7.93, 2.86, 7.65], "Si104": [2.77, 6.66, 9.3], "Si105": [0.94, 7.31, 1.36], "Si106": [5.31, 7.75, 8.09], "Si107": [6.71, 4.64, 6.7], "Si108": [2.96, 9.94, 4.0], "Si109": [6.38, 4.36, 9.57], "Si110": [0.9, 7.96, 7.35], "Si111": [9.78, 5.19, 8.0], "Nb112": [0.13, 4.29, 4.31]}}, "gap_in_hse06_ev": 4.48, "gap_in_r2scan_ev": 3.59, "levels": [{"charges": "+1/0", "above_valence_edge_in_hse06_ev": 1.61, "below_conduction_edge_in_hse06_ev": 2.87, "above_valence_edge_in_r2scan_ev": 1.09}, {"charges": "0/−1", "above_valence_edge_in_hse06_ev": 2.87, "below_conduction_edge_in_hse06_ev": 1.6, "above_valence_edge_in_r2scan_ev": 2.26}], "vertical_levels": [{"from_charge": "+1", "to_charge": "0", "above_valence_edge_in_hse06_ev": 2.36, "below_conduction_edge_in_hse06_ev": 2.12}, {"from_charge": "0", "to_charge": "+1", "above_valence_edge_in_hse06_ev": 0.91, "below_conduction_edge_in_hse06_ev": 3.56}, {"from_charge": "0", "to_charge": "−1", "above_valence_edge_in_hse06_ev": 3.67, "below_conduction_edge_in_hse06_ev": 0.81}, {"from_charge": "−1", "to_charge": "0", "above_valence_edge_in_hse06_ev": 1.9, "below_conduction_edge_in_hse06_ev": 2.58}], "u_by_charge_in_hse06_ev": {"0": 1.27}, "states_in_hse06": [{"charge": "+1", "unpaired_electrons": 0, "lowest_of_the_charges_tried_at_fermi_levels": "below 1.61 eV", "formation_energy_in_r2scan_ev": -0.8, "correction_included_in_hse06_ev": 0.39, "bonds_of_the_added_Nb": "N at 1.92, N at 1.98, N at 1.98, N at 1.99, N at 2.45 Å", "unpaired_electrons_tried_in_either_method": [0], "starts": {"HSE06": 1, "r²SCAN": 7}, "largest_force_ev_per_angstrom": 0.02, "relaxed_positions_of_atoms_that_moved_over_0.15_angstrom": {"N8": [1.43, 6.29, 2.91], "N15": [9.24, 5.48, 3.88], "N19": [1.81, 4.64, 5.25], "N22": [0.35, 3.3, 2.57], "Nb112": [0.25, 4.52, 4.13]}}, {"charge": "0", "unpaired_electrons": 1, "carriers": "on or beside the defect", "lowest_of_the_charges_tried_at_fermi_levels": "above 1.61 eV and below 2.87 eV", "formation_energy_in_r2scan_ev": 0.29, "bonds_of_the_added_Nb": "N at 1.98, N at 1.98, N at 2.06, N at 2.16, N at 2.42 Å", "atoms_with_most_spin": [{"atom": "Nb112", "spin": 0.73}], "unpaired_electrons_tried_in_either_method": [1], "starts": {"HSE06": 1, "r²SCAN": 8}, "largest_force_ev_per_angstrom": 0.031, "relaxed_positions_of_atoms_that_moved_over_0.15_angstrom": {"N8": [1.46, 6.32, 2.87], "N10": [9.71, 4.72, 9.74], "N15": [9.17, 5.52, 3.89], "N19": [1.81, 4.62, 5.26], "N22": [0.3, 3.3, 2.37], "N32": [10.28, 2.65, 4.75], "Si87": [10.09, 3.54, 0.41], "Nb112": [0.22, 4.62, 4.07]}}, {"charge": "−1", "unpaired_electrons": 0, "carriers": "on or beside the defect", "lowest_of_the_charges_tried_at_fermi_levels": "above 2.87 eV", "formation_energy_in_r2scan_ev": 2.55, "correction_included_in_hse06_ev": 0.0, "bonds_of_the_added_Nb": "N at 1.97, N at 2.03, N at 2.14, N at 2.24, N at 2.39, Si at 2.61 Å", "other_minima": [{"uncorrected_energy_over_this_in_hse06_ev": 0.08, "unpaired_electrons": 2}], "unpaired_electrons_tried_in_either_method": [0, 2], "starts": {"HSE06": 2, "r²SCAN": 15}, "largest_force_ev_per_angstrom": 0.039, "relaxed_positions_of_atoms_that_moved_over_0.15_angstrom": {"N10": [9.71, 4.71, 9.76], "N15": [9.12, 5.55, 3.89], "N19": [1.84, 4.65, 5.28], "N22": [0.32, 3.33, 2.33], "N25": [1.31, 6.94, 6.21], "N32": [10.29, 2.71, 4.77], "N40": [2.74, 8.11, 4.22], "Si82": [1.28, 7.12, 4.43], "Si87": [10.11, 3.54, 0.45], "Si98": [8.98, 7.31, 4.14], "Nb112": [0.23, 4.76, 4.05]}}]}